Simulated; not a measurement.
{"formula": "GeV4Se4S4", "space_group": "F-43m", "property": "optical response and colour of a metal", "method": {"name": "r²SCAN", "program": "dft", "known_error": "In our tests on 21 metals, its reflectance near 633 nm missed the measured one by 4 percentage points in the median, but by 19 to 28 in copper, TiN and AuAl₂, and in an earlier test by 38 in VN."}, "notes": ["The spectrum is that of independent particles, without local fields or spin–orbit coupling. The free electrons' damping isn't calculated, but taken as 0.1 eV. The transitions between bands are smeared by 0.1 eV, and their lifetimes, which would smooth peaks and dips, are left out.", "A reflectance is a flat surface's at normal incidence, and the colour is that of its mirror reflection in daylight. They and ε are means over polarisations. The film is free-standing and has that mean ε, and the sunlight is AM1.5G. The sphere is far smaller than the wavelength, and a value for a range is a mean over photon energy. The dip is the lowest clear local minimum from 390 to 750 nm, and its place is only rough.", "These are the figures of the magnetic order that is given, and can change much with that order. The plasma energy and colour can be far off if the moments are false. Its magnetic order, with its orbitals, has less symmetry than the structure, and so adds to any difference between polarisations. Domains, or warmth, would average that part out.", "The lowest plasmon is taken as the first energy at which ε₁ rises through zero with an ε₂ under 2, or under 5 if that zero is sharp. The strongest peak of energy loss can lie far higher. Over 8 eV ε₁ often grazes zero, so the plasmon can be many eV wide, and another zero could have counted. Its energy hasn't been tested against measurement.", "The remaining notes are on the crystal's structure and ground state.", "Without a U, r²SCAN can turn an insulating sulfide or selenide with moments into a metal, as r²SCAN did GaV₄S₈ in our tests, though most such metals had no gap in HSE06 either.", "r²SCAN can give a metal moments that are too large, or that the real one lacks, and can choose the wrong order."], "caution": "The crystal's structure or ground state is in some doubt; see the notes after the results.", "values": {"unscreened_plasma_energy_of_free_electrons_eV": 1.77, "polarisation_of_plasmon_and_onset": "in the direction in which the crystal conducts best", "lowest_plasmon_eV": 20.57, "interband_onset_eV": null, "reflectance_percent": {"450 nm": 34, "550 nm": 29, "633 nm": 25, "650 nm": 26}, "permittivity_at_633_nm": {"ε1": 6.5, "ε2": 4.6}, "dip_in_reflectance": {"wavelength_nm": 630, "reflectance_percent": 25}, "interband_ε2": {"0.5 eV": 2.9, "0.75 eV": 12, "1 eV": 9.3, "1.25 eV": 9.3, "1.5 eV": 10, "2 eV": 4.4, "3 eV": 10, "5 eV": 8.3}, "colour_CIELAB": {"L*": 61, "a*": -2, "b*": -7, "C*": 8}, "sunlight_absorbed_by_an_opaque_piece_percent": 67, "daylight_through_a_10_nm_film_percent": 55, "width_of_hyperbolic_range_eV": null, "absorption_of_a_small_sphere_in_water_um2_per_um3": {"400 to 700 nm": 8.5, "700 to 1350 nm": 6.6}, "mean_interband_ε2_from_800_to_2500_nm": 9.2}, "structure": {"cell": {"a": 10.05}, "sites": [["Ge", "4a", 0, 0, 0], ["V", "16e", 0.3866, 0.3866, 0.3866], ["Se", "16e", 0.6295, 0.6295, 0.6295], ["S", "16e", 0.1368, 0.1368, 0.1368]], "relaxed_in": "r²SCAN", "starting_structure": "a calculated one from the Open Quantum Materials Database"}, "ground_state": {"method": "r²SCAN", "program": "dft", "energy_above_hull_meV_per_atom": 74, "magnetic_order": "ferromagnetic"}, "notes_on_the_results": {"notes": ["The free electrons' plasma energy is 1.77 eV (1.9 along a, 1.7 along b and 1.7 along c). The plasmon is given for light polarised in the direction in which the crystal conducts best. That polarisation's ε₁ first rises through zero at 0.47 eV, but with an ε₂ of 5.5 that is too damped to count as a plasmon. The lowest zero that is sharp, or has little loss, is the plasmon at 20.57 eV.", "Up to 8 eV, the mean ε₂ of the transitions between bands has local peaks of 13 at 0.8 eV and 11 at 4.2 eV. For light polarised in the direction in which the crystal conducts best, the ε₂ of the transitions between bands is already over 1 at 0.3 eV, the lowest energy that is looked at, so no onset is given. A clear window, in which it stays under 1 just above the plasmon, is looked for only where the plasmon lies under 5 eV.", "Between 0.5 and 5 eV, a small sphere of it in water absorbs with its most prominent peak at 1.84 eV, where its cross-section for each volume is 10 μm² per μm³ and ε is 5.7 + 6.7i. By 5 eV that cross-section has risen further, to 46. The sphere's plasmon needs ε₁ near −3.5 and a small ε₂.", "From 6.94 eV to 7.17 eV, ε₁ is negative for one polarisation and positive for another. But to count as hyperbolic it has to be larger in size than ε₂ in both, and no such range is 0.05 eV wide. Within that stretch it comes nearest at 7.01 eV, where ε is −0.10 + 3.9i along b and 0.11 + 3.9i along a.", "The order of its spins splits polarisations that the structure makes alike, so its contrast between polarisations and any hyperbolic range may owe something to that order, and aren't given as values.", "The remaining notes are on the crystal's structure and ground state.", "A distortion to a lower symmetry strains the crystal by up to 0.8% and shifts atoms by up to 0.06 Å, which is averaged out in the structure that is given."]}, "run_times": {"this_property": ["r²SCAN single point with independent-particle optics (13 atoms, 7×7×7 k-mesh, 175 bands, k·p interpolation between the k-points, spin-polarised): 81 s on 16 vCPUs (Intel Xeon)."]}}